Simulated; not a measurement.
{"formula": "Y5Ga2Si2", "space_group": "Cmce", "property": "electric field gradients and quadrupole couplings", "method": {"name": "r²SCAN", "program": "dft", "known_error": "In our tests on 74 crystals, 83 quadrupole couplings of various elements lay typically 10% from the measured ones, and within 25% four times in five, though small ones can be far off."}, "notes": ["The gradients are for atoms at rest. Vzz is the tensor's principal value of largest size. A coupling is the size of eQVzz/h, for the isotope's tabulated quadrupole moment Q (Stone, IAEA, INDC(NDS)-0833, 2021). A site's number counts its element's sites in the structure's order."], "caution": "Some of these results are doubtful; see the notes after them.", "structure": {"cell": {"a": 15.028, "b": 7.636, "c": 7.57}, "sites": [["Y", "4a", 0, 0, 0], ["Y", "16g", 0.1362, 0.1824, 0.3239], ["Ga", "8d", 0.2109, 0, 0], ["Si", "8f", 0, 0.1146, 0.6175]], "relaxed_in": "r²SCAN", "starting_structure": "a calculated one from the Alexandria database"}, "values": {"sites": {"Y1": {"Vzz_1e21_V_per_m2": -1.43, "asymmetry": 0.25}, "Y2": {"Vzz_1e21_V_per_m2": 4.26, "asymmetry": 0.12}, "Ga": {"Vzz_1e21_V_per_m2": 7.66, "asymmetry": 0.1, "Vzz_axis": "at 29° to its shortest bond (to Y)", "isotope": "69Ga", "quadrupole_coupling_size_MHz": 31.7, "highest_NQR_line_MHz": 15.9}, "Si": {"Vzz_1e21_V_per_m2": 2.76, "asymmetry": 0.19}}}, "ground_state": {"method": "r²SCAN", "program": "dft", "energy_above_hull_meV_per_atom": 76, "magnetic_order": "none", "kind_of_order_is_decided_in_this_method": false}, "notes_on_the_results": {"notes": ["Among the atoms of Ga, Vzz lies along 2 different directions.", "By Löwdin's projections, Ga's p orbital along the axis of Vzz holds 0.74 electrons, and the two across it 0.91 each on average. These counts move charge from anions to cations, so they compare only between sites with like neighbours, and to about 0.03 electron. In our tests an imbalance of under 0.2 electron followed the gradient poorly.", "At Y1, Y2 and Si, a coarser mesh of k-points may change the gradient by up to a quarter, or by 0.04 × 10²¹ V/m² where it is small.", "The remaining notes are on the crystal's structure and ground state.", "The magnetic order is undecided, since the lowest states are too close to rank with confidence."]}, "run_times": {"this_property": ["r²SCAN single point with electric field gradients, 2 runs (18 atoms): 12 s (200 k-points) and 22 s (432 k-points) on 16 vCPUs (AMD EPYC).", "r²SCAN single point (18 atoms, 200 k-points): 23 s on 16 vCPUs (AMD EPYC).", "Together these used 15 vCPU-minutes."]}}